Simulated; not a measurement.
{"material": "ZrO2 with Si on 6.25% of the cation sites and uncompensated vacancies on 3.12% of the O sites, stress-free", "series": ["ZrO2 with 2 Si on cation sites and n uncompensated anion vacancies, in a cell of 32 formula units, stress-free: the number n changes", "Fluorite oxides with 2 Si on cation sites and 2 uncompensated anion vacancies, in a cell of 32 formula units, stress-free: the host changes", "ZrO2 with n Si on cation sites and 2 uncompensated anion vacancies, in a cell of 32 formula units, stress-free: the number n changes", "ZrO2 with 2 X on cation sites and 2 uncompensated anion vacancies, in a cell of 32 formula units, stress-free: the element X changes"], "method": "Plane-wave PAW DFT in our DFT code, with static nuclei, in a neutral periodic cell of 32 formula units, Zr30Si2O62. Structures were searched with the learned potential PET-MAD, which also proposed the steps, and relaxed on r²SCAN+rVV10's forces at the k-point (¼, ¼, ¼). Values in r²SCAN, PBEsol and LDA are each relaxed again in that functional, on its own lattice, and HSE06's are single points on the r²SCAN+rVV10 structures. Energies, gaps and charges are taken on four k-points that include Γ, after a search for lower electronic states, which also tries spin in the main method, and in the others if the gap is narrow. A gap is between the last filled and the first empty level there, a defect's included. The smooth cutoff is centred at 570 eV, or 510 eV in HSE06. The cell's edges are free and its angles held, but for the monoclinic phase's own. The polar phase's long axis is a, its polar and spacer layers alternate along b, and its polar axis is c. Space groups are those of the pure oxides. Each phase was tested for a plateau by relaxing its atoms further, towards 0.001 eV/Å, and then its cell if they moved, and any fall of over 0.5 meV per formula unit was kept. The cations are in one fixed quasi-random arrangement. Coordinations are Hoppe's effective ones, with their weighted bond lengths. Uncompensated vacancies were put in one at a time, and r²SCAN+rVV10 tried each on every distinct site of each stress-free phase. The search for the tetragonal phase leans against forms in which Hf and Zr lose their eighth bond, and of two searches for a sevenfold phase, one that keeps it whole is preferred to one that half collapses. Two cells' levels are lined up by the mean electrostatic potential at their O atoms. There is no vibrational, surface or interface energy.", "known_errors": ["The checks against measurements give mean differences, for r²SCAN+rVV10 unless another method is named. Our marks were set beforehand. A value's is in brackets, and changes between compositions or stresses have to be within 50% of their size, with 80% going the right way.", "The polar phase's lattice constants, against measured ones of HfO2 with Ce, Y or Zr and of ZrO2: 0.6% off on 16 values (mark 1%). This met our marks.", "The HSE06 gap, against a film of Hf0.5Zr0.5O2: 6% too high on 1 value (mark 10%). This met our marks.", "The tetragonal phase's energy over the monoclinic's at 0 K, against the heats of that change in hot HfO2 and ZrO2: 28% too high on 2 values (mark 30%); the change is 98% off. This missed our marks.", "Whether the dopants with which one lab found a high remanent polarisation (Y, La, Sr, Ba, Nd, Sm and Er) favour polar over monoclinic HfO2, at 6.25%, more than those with a low one (Al, Ga, In, Mg, Co and Ni): 42 of 42 pairs go the right way. This met our marks. The order within either group wasn't tested.", "Which way HfO2's phases move with more Y, Sr, Ba, Mg or Ce, against experiment: 5 of 6 go the right way. This met our marks. The wrong one is Mg's.", "Other dopants weren't checked, nor the effects of vacancies or strain.", "VASP's r²SCAN+rVV10 differs by 6% on 23 energies (of 36 meV per formula unit on average).", "In undoped crystals, on 33 energies (of 47 meV per formula unit on average), the differences from the RPA are 6% for r²SCAN+rVV10, 33% for r²SCAN, 13% for PBEsol, 35% for LDA and 50% for HSE06.", "A doped cell's stress-free phases are searched twice, the second time harder. So a lower form may remain.", "Another quasi-random arrangement of the dopants changed 84 energies between phases by 24% on average, and 28 meV per formula unit at most."], "energy_over_the_polar_phase_meV_per_formula_unit": {"monoclinic (P2₁/c)": {"r²SCAN+rVV10": -17.6, "r²SCAN": -36.1, "PBEsol": -34.1, "LDA": -18.0, "HSE06": -50.8, "methods_agree_on_the_sign": "yes"}, "antipolar orthorhombic (Pbca)": {"r²SCAN+rVV10": 21.4, "r²SCAN": 25.2, "PBEsol": 18.7, "LDA": 17.1, "HSE06": 28.2, "methods_agree_on_the_sign": "yes"}, "tetragonal (P4₂/nmc)": {"r²SCAN+rVV10": -27.0, "r²SCAN": -22.1, "PBEsol": -17.3, "LDA": -34.0, "HSE06": -20.1, "methods_agree_on_the_sign": "yes"}}, "lowest_of_these": {"r²SCAN+rVV10": "tetragonal", "r²SCAN": "monoclinic", "PBEsol": "monoclinic", "LDA": "tetragonal", "HSE06": "monoclinic"}, "changes": {"from": "ZrO2 with Si on 6.25% of the cation sites, stress-free", "the monoclinic (P2₁/c) phase's energy over the polar phase's, in meV per formula unit": {"r²SCAN+rVV10": 10.2, "r²SCAN": 7.3, "PBEsol": 7.4, "LDA": 11.1, "HSE06": 6.4, "methods_agree_on_the_sign": "yes"}, "the antipolar orthorhombic (Pbca) phase's energy over the polar phase's, in meV per formula unit": {"r²SCAN+rVV10": -1.2, "r²SCAN": -7.2, "PBEsol": -2.6, "LDA": 3.4, "HSE06": -8.9, "methods_agree_on_the_sign": "no"}, "the tetragonal (P4₂/nmc) phase's energy over the polar phase's, in meV per formula unit": {"r²SCAN+rVV10": 14.4, "r²SCAN": 12.9, "PBEsol": 15.9, "LDA": 15.7, "HSE06": 11.4, "methods_agree_on_the_sign": "yes"}, "the polar phase's gap, in eV": {"r²SCAN+rVV10": -2.9, "r²SCAN": -2.91, "PBEsol": -2.72, "LDA": -2.78, "HSE06": -3.4, "methods_agree_on_the_sign": "yes"}, "the polar phase's last filled and first empty levels, in eV": {"HSE06": [3.33, -0.06]}}, "phases": {"polar orthorhombic (Pca2₁)": {"search": "The last vacancy had 63 distinct sites, and r²SCAN+rVV10 refined 6.", "r²SCAN+rVV10": {"a_b_c_A": [5.266, 5.04, 5.05], "volume_per_cation_site_A3": 33.51, "by_element": {"Si": {"coordination": 4.4, "bond_A": 1.741, "bader_charge_e": 2.7}, "Zr": {"coordination": 6.4, "bond_A": 2.137, "bader_charge_e": 2.64}, "O": {"coordination": 3.1, "bond_A": 2.093, "bader_charge_e": -1.36}}, "mean_anion_shifts_from_fluorite_A": {"tetragonal_along_a": 0.37, "polar_along_c": 0.234, "antipolar_along_c": 0.233}, "rms_shift_from_the_pure_phase_A": 0.24}, "r²SCAN": {"a_b_c_A": [5.283, 5.051, 5.062]}, "PBEsol": {"a_b_c_A": [5.25, 5.03, 5.038]}, "LDA": {"a_b_c_A": [5.2, 4.995, 5.0]}, "gap_eV": {"r²SCAN+rVV10": 1.39, "r²SCAN": 1.42, "PBEsol": 1.06, "LDA": 0.99, "HSE06": 2.03}, "lowest_sites_found": [{"what": "anion vacancy", "bonded_sites": ["Si", "Zr", "Zr"], "nearest_dopant_A": 2.1, "nearest_vacancy_A": 4.2}, {"what": "anion vacancy", "bonded_sites": ["Si", "Zr", "Zr", "Zr"], "nearest_dopant_A": 2.2, "nearest_vacancy_A": 4.2}]}, "monoclinic (P2₁/c)": {"search": "The last vacancy had 63 distinct sites, and r²SCAN+rVV10 refined 6.", "r²SCAN+rVV10": {"a_b_c_A": [5.355, 5.169, 5.147], "angles_deg": [90.0, 90.0, 100.0], "volume_per_cation_site_A3": 35.08, "by_element": {"Si": {"coordination": 3.0, "bond_A": 1.703, "bader_charge_e": 2.14}, "Zr": {"coordination": 6.4, "bond_A": 2.131, "bader_charge_e": 2.66}, "O": {"coordination": 3.1, "bond_A": 2.094, "bader_charge_e": -1.36}}}, "r²SCAN": {"a_b_c_A": [5.37, 5.185, 5.157], "angles_deg": [90.0, 90.0, 100.1]}, "PBEsol": {"a_b_c_A": [5.335, 5.156, 5.146], "angles_deg": [90.0, 90.0, 100.3]}, "LDA": {"a_b_c_A": [5.288, 5.113, 5.112], "angles_deg": [90.0, 90.0, 100.2]}, "gap_eV": {"r²SCAN+rVV10": 1.31, "r²SCAN": 1.28, "PBEsol": 1.07, "LDA": 1.03, "HSE06": 1.78}, "last_filled_and_first_empty_levels'_shifts_from_the_polar_phase_eV": {"HSE06": [0.0, -0.25]}, "lowest_sites_found": [{"what": "anion vacancy", "bonded_sites": ["Si", "Zr", "Zr"], "nearest_dopant_A": 2.1, "nearest_vacancy_A": 3.0}, {"what": "anion vacancy", "bonded_sites": ["Si", "Zr", "Zr", "Zr"], "nearest_dopant_A": 2.1, "nearest_vacancy_A": 3.0}]}, "antipolar orthorhombic (Pbca)": {"search": "The last vacancy had 63 distinct sites, and r²SCAN+rVV10 refined 6.", "r²SCAN+rVV10": {"a_b_c_A": [5.236, 5.011, 5.088], "volume_per_cation_site_A3": 33.38, "by_element": {"Si": {"coordination": 3.3, "bond_A": 1.76, "bader_charge_e": 2.09}, "Zr": {"coordination": 6.6, "bond_A": 2.143, "bader_charge_e": 2.67}, "O": {"coordination": 3.2, "bond_A": 2.107, "bader_charge_e": -1.36}}}, "r²SCAN": {"a_b_c_A": [5.246, 5.026, 5.103]}, "PBEsol": {"a_b_c_A": [5.222, 5.002, 5.075]}, "LDA": {"a_b_c_A": [5.183, 4.966, 5.033]}, "gap_eV": {"r²SCAN+rVV10": 1.33, "r²SCAN": 1.3, "PBEsol": 1.06, "LDA": 1.04, "HSE06": 1.87}, "last_filled_and_first_empty_levels'_shifts_from_the_polar_phase_eV": {"HSE06": [-0.07, -0.24]}, "lowest_sites_found": [{"what": "anion vacancy", "bonded_sites": ["Si", "Zr", "Zr"], "nearest_dopant_A": 2.2, "nearest_vacancy_A": 3.0}, {"what": "anion vacancy", "bonded_sites": ["Si", "Zr", "Zr"], "nearest_dopant_A": 2.0, "nearest_vacancy_A": 3.0}]}, "tetragonal (P4₂/nmc)": {"search": "The last vacancy had 63 distinct sites, and r²SCAN+rVV10 refined 6.", "r²SCAN+rVV10": {"a_b_c_A": [5.17, 5.058, 5.067], "volume_per_cation_site_A3": 33.13, "by_element": {"Si": {"coordination": 4.0, "bond_A": 1.673, "bader_charge_e": 3.3}, "Zr": {"coordination": 6.4, "bond_A": 2.146, "bader_charge_e": 2.62}, "O": {"coordination": 3.0, "bond_A": 2.08, "bader_charge_e": -1.37}}, "rms_shift_from_the_pure_phase_A": 0.22, "share_of_Hf_and_Zr_with_eight_bonds_of_those_that_vacancies_allow": 0.93}, "r²SCAN": {"a_b_c_A": [5.201, 5.069, 5.073]}, "PBEsol": {"a_b_c_A": [5.136, 5.049, 5.062]}, "LDA": {"a_b_c_A": [5.056, 5.012, 5.043]}, "gap_eV": {"r²SCAN+rVV10": 1.34, "r²SCAN": 1.37, "PBEsol": 0.99, "LDA": 0.95, "HSE06": 2.01}, "last_filled_and_first_empty_levels'_shifts_from_the_polar_phase_eV": {"HSE06": [0.05, 0.03]}, "lowest_sites_found": [{"what": "anion vacancy", "bonded_sites": ["Si", "Zr", "Zr", "Zr"], "nearest_dopant_A": 2.4, "nearest_vacancy_A": 4.4}, {"what": "anion vacancy", "bonded_sites": ["Zr", "Zr", "Zr", "Zr"], "nearest_dopant_A": 4.1, "nearest_vacancy_A": 4.4}]}, "non-polar orthorhombic (Pbcn)": {"not_found": "The Pbcn phase wasn't found with fewer vacancies, so there was no cell to put these in."}}, "r²SCAN+rVV10_structure_of_the_polar_phase": {"cell_A": [[10.532, 0.0, 0.0], [0.0, 10.08, 0.0], [0.0, 0.0, 10.1]], "fractional_positions": {"Si": "0.0718 0.9376 0.9646; 0.2162 0.4937 0.2624", "Zr": "0.0135 0.0121 0.5100; 0.9819 0.2358 0.2463; 0.9855 0.2368 0.7671; 0.0228 0.5084 0.0110; 0.0088 0.5047 0.4941; 0.9876 0.7673 0.2652; 0.9837 0.7380 0.7431; 0.2354 0.0148 0.2456; 0.2431 0.9954 0.7561; 0.2643 0.2596 0.0178; 0.2600 0.2425 0.5059; 0.2269 0.5084 0.7421; 0.2722 0.7377 0.0021; 0.2611 0.7316 0.4750; 0.5031 0.0110 0.0012; 0.5105 0.0075 0.4974; 0.4848 0.2558 0.2544; 0.4788 0.2466 0.7545; 0.5167 0.5210 0.9971; 0.5149 0.5044 0.4961; 0.4891 0.7441 0.2373; 0.4775 0.7404 0.7376; 0.7323 0.0204 0.2447; 0.7299 0.0100 0.7535; 0.7614 0.2466 0.0038; 0.7649 0.2424 0.5057; 0.7388 0.5145 0.2522; 0.7348 0.5109 0.7517; 0.7731 0.7532 0.0023; 0.7547 0.7470 0.5021", "O": "0.1412 0.1565 0.1402; 0.1131 0.1381 0.3855; 0.1395 0.1401 0.6414; 0.0849 0.0861 0.8918; 0.0775 0.4113 0.1892; 0.1874 0.4087 0.4139; 0.0684 0.4012 0.6644; 0.1705 0.3900 0.9068; 0.1960 0.5972 0.1224; 0.1107 0.6231 0.3523; 0.1295 0.6428 0.6134; 0.1140 0.6404 0.8762; 0.0789 0.9020 0.1278; 0.1542 0.8823 0.3843; 0.0739 0.9015 0.6714; 0.3854 0.1214 0.1325; 0.3577 0.1051 0.3805; 0.3863 0.1052 0.6321; 0.3430 0.1220 0.8842; 0.3152 0.3735 0.1896; 0.4328 0.3350 0.4379; 0.3171 0.3455 0.6770; 0.4313 0.3489 0.9367; 0.3464 0.5943 0.3363; 0.3780 0.6038 0.6087; 0.3653 0.6041 0.8714; 0.3271 0.8533 0.1604; 0.4196 0.8401 0.4154; 0.3134 0.8391 0.6524; 0.4053 0.8675 0.8922; 0.6266 0.1561 0.1262; 0.6113 0.1467 0.3758; 0.6332 0.1431 0.6269; 0.5963 0.1389 0.8772; 0.5645 0.4235 0.1835; 0.6835 0.4090 0.4263; 0.5672 0.4094 0.6780; 0.6822 0.4165 0.9287; 0.6480 0.6488 0.1241; 0.6076 0.6444 0.3751; 0.6300 0.6407 0.6237; 0.6117 0.6556 0.8726; 0.5694 0.9131 0.1703; 0.6751 0.9100 0.4229; 0.5674 0.9023 0.6680; 0.6774 0.9123 0.9314; 0.8726 0.1169 0.1292; 0.8634 0.1065 0.3794; 0.8871 0.1078 0.6291; 0.8385 0.1324 0.8642; 0.8268 0.3595 0.1725; 0.9295 0.3412 0.4231; 0.8210 0.3448 0.6792; 0.9350 0.3472 0.9341; 0.9121 0.6294 0.1276; 0.8611 0.6181 0.3760; 0.8812 0.6050 0.6238; 0.8645 0.6153 0.8782; 0.8220 0.8506 0.1837; 0.9237 0.8468 0.4379; 0.8156 0.8412 0.6817; 0.9411 0.8596 0.9182"}}, "run_times": ["one phase's search with PET-MAD, and its r²SCAN+rVV10 relaxations in our DFT code, 10 runs (96 atoms): 186 to 573 s each on 4 vCPUs (AMD EPYC).", "r²SCAN+rVV10 single points in our DFT code with a vacancy on each distinct site, and relaxations with steps from PET-MAD, 8 runs (94 to 95 atoms): 1,182 to 2,886 s each on 8 vCPUs (AMD EPYC).", "tighter r²SCAN+rVV10 relaxations of the phases in our DFT code, 4 runs (94 atoms): 46 to 81 s each on 8 vCPUs (AMD EPYC, Intel Xeon).", "r²SCAN+rVV10 single points in our DFT code, with a search for lower electronic states and Bader charges (94 atoms): 1,329 s on 16 vCPUs (AMD EPYC).", "the phases, bands and saddle relaxed again in r²SCAN, in our DFT code, with steps from PET-MAD (94 atoms): 1,333 s on 8 vCPUs (AMD EPYC).", "tighter r²SCAN relaxations of the phases in our DFT code (94 atoms): 193 s on 8 vCPUs (AMD EPYC).", "r²SCAN single points in our DFT code, with a search for lower electronic states (94 atoms): 193 s on 16 vCPUs (AMD EPYC).", "the phases, bands and saddle relaxed again in PBEsol, in our DFT code, with steps from PET-MAD (94 atoms): 1,718 s on 8 vCPUs (AMD EPYC).", "tighter PBEsol relaxations of the phases in our DFT code (94 atoms): 144 s on 8 vCPUs (AMD EPYC).", "PBEsol single points in our DFT code, with a search for lower electronic states (94 atoms): 60 s on 16 vCPUs (AMD EPYC).", "the phases, bands and saddle relaxed again in LDA, in our DFT code, with steps from PET-MAD (94 atoms): 1,730 s on 8 vCPUs (AMD EPYC).", "tighter LDA relaxations of the phases in our DFT code (94 atoms): 154 s on 8 vCPUs (AMD EPYC).", "LDA single points in our DFT code, with a search for lower electronic states (94 atoms): 58 s on 16 vCPUs (AMD EPYC).", "HSE06 single points in our DFT code, with a search for lower electronic states (94 atoms): 173 s on one H200."]}